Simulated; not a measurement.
{"formula": "ScRhPdBi", "space_group": "F-43m", "property": "orbital make-up of the electronic states", "method": {"name": "r²SCAN, with Löwdin's projections of the states", "program": "our DFT code", "known_error": "In our tests on 61 crystals, our DFT code and VASP agreed within 0.05 eV on a centre and 1 point on a share nine times in ten, but another choice of orbitals often changes a share by 10 to 60% of itself, and typically moves a centre by 0.1 eV, or by 0.3 for an early metal's d and 0.7 for a metal's p."}, "notes": ["Our DFT code projects the states on free atoms' orbitals, made orthogonal by Löwdin's method, and our own script averages over energy, so counts and shares are approximate.", "A shell's centre is the mean energy of the middle 80% of its filled states, over all its element's atoms, and its marks are the means around their 10% and 90% points. Its count includes its share of the bonds, so a formally empty shell has one too.", "Energies are from the Fermi level, and states are counted down to −12 eV, or −17 for Sc 3d, Bi 6s and Bi 6p. A shell may have gaps between its marks, so its centre is a mean and needn't be a level. Weight in a distant band can pull a mark far out, and the centre too.", "Densities of states are of both spins, and are converged to about 5%, except beside narrow peaks and in dips. Those at the Fermi level are averaged over about 0.1 eV, so beside a steep edge they take in its tail.", "The rest of the states lies in shells that aren't named, such as most elements' outer s, or in no orbital, as between the atoms. Most metals' empty p shells aren't projected on, so their neighbours' counts and shares take in part of that weight.", "The d shell of Sc is wide enough to take in part of the neighbours' states, so its weight in the filled states and at the Fermi level can be too high.", "These states are calculated without spin–orbit coupling, which would split Bi 6p."], "values": {"filled_shells": {"Sc 3d": {"electrons_per_atom": 1.7, "centre_eV": -2.57, "lower_mark_eV": -5.7, "upper_mark_eV": -0.4}, "Rh 4d": {"electrons_per_atom": 8.6, "centre_eV": -2.22, "lower_mark_eV": -4.1, "upper_mark_eV": -0.7}, "Pd 4d": {"electrons_per_atom": 9.4, "centre_eV": -3.42, "lower_mark_eV": -4.8, "upper_mark_eV": -1.7}, "Bi 6s": {"electrons_per_atom": 1.7, "centre_eV": -11.89, "lower_mark_eV": -12.4, "upper_mark_eV": -6.0}, "Bi 6p": {"electrons_per_atom": 3.4, "centre_eV": -4.14, "lower_mark_eV": -5.9, "upper_mark_eV": -0.8}}, "states_at_the_fermi_level_per_eV_per_atom": 0.57, "mean_states_per_eV_per_atom_in_ranges_from_the_fermi_level": {"−1.5 to 0 eV": 0.59, "−0.3 to 0 eV": 0.64, "0 to 0.3 eV": 0.53, "0 to 1.5 eV": 0.46}, "shares_at_the_fermi_level_percent": {"Rh 4d": 29, "Sc 3d": 21, "Bi 6p": 21, "Pd 4d": 13, "Bi 6s": 4, "the rest": 12}, "states_at_the_fermi_level_per_eV_per_atom_of_its_element": {"Sc 3d": 0.48, "Rh 4d": 0.65, "Pd 4d": 0.3, "Bi 6s": 0.097, "Bi 6p": 0.47}}, "structure": {"cell": {"a": 6.621}, "sites": [["Sc", "4a", 0, 0, 0], ["Rh", "4c", 0.25, 0.25, 0.25], ["Pd", "4d", 0.75, 0.75, 0.75], ["Bi", "4b", 0.5, 0.5, 0.5]], "relaxed_in": "r²SCAN", "starting_structure": "a calculated one from the Alexandria database"}, "ground_state": {"method": "r²SCAN", "program": "our DFT code", "energy_above_hull_meV_per_atom": 141, "magnetic_order": "none"}, "notes_on_the_results": {"notes": ["Within 1.5 eV of the Fermi level the density of states, per eV and atom and averaged over about 0.1 eV, is highest (1.17) at −0.60 eV. It stays above half of that from −0.83 to −0.03 eV. Within 1.5 eV of the Fermi level it is lowest (0.14) at −1.10 eV."]}, "run_times": {"this_property": ["Our DFT code, r²SCAN single point with density of states (4 atoms, 9×9×9 k-mesh, 17×17×17 k-mesh for the density of states): 29 s on 4 vCPUs (Intel Xeon)."]}}